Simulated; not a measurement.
{"formula": "AgCuIn2Se4", "space_group": "I-42m", "property": "Seebeck coefficient against doping and temperature", "of": {"carriers": "electrons"}, "method": {"name": "Boltzmann equation at a constant relaxation time, on HSE06's bands with spin–orbit coupling, as our own script fitted them to its levels and r²SCAN's", "program": "The DFT code and BoltzTraP2 26.3.1", "known_error": "In our tests on five undoped semimetals at 300 K, it had the wrong sign in two, and missed the measured coefficients by 8 to 79 μV/K, while it gave another, Fe₂VAl, a false gap of about 1 eV. In later tests with the DFT code on ScAs and WSi₂, whose bands overlap by over 1 eV, it had the right signs, and missed their small coefficients by up to 7 μV/K. In our tests on 16 doped crystals with gaps under 1 eV in r²SCAN, it missed 66 measured coefficients by 20 μV/K in the median, and nine in ten by under 70."}, "notes": ["BoltzTraP2 interpolated the bands from 139 k-points that symmetry leaves distinct, and misses further points near the edges by about 2 meV.", "Each mass is that of one parabolic band with as many electrons and the same conductivity or Seebeck coefficient. Those are of the electrons alone, and count the undoped crystal's own among them.", "The values without an axis are for grains of all orientations side by side.", "While one sign of carrier conducts, the coefficient depends on how the relaxation time changes with energy, and not on its length. The second set of values has scattering in proportion to the density of states, which in doped crystals missed measurements by more, nearly always falling short, and sometimes had the wrong sign.", "Doping only moves the Fermi level in the static crystal's bands, which is crude at 10²¹ per cm³. Phonon drag and polarons are left out, and whether the crystal can be so doped or so heated isn't calculated.", "The remaining notes are on the crystal's structure and ground state.", "r²SCAN+rVV10 puts Cu's and Ag's filled d levels too high, so such a compound's gap is typically 0.6 to 1.1 eV too narrow, and can close."], "caution": "Some of these results are doubtful; see the notes after them.", "values": {"net_doping_per_cm3": [1e+18, 1e+19, 1e+20, 1e+21], "seebeck_coefficient_microvolt_per_K": {"300 K": [-181, -60, null, null], "600 K": [-273, -115, null, null], "900 K": [-286, -161, null, null]}, "seebeck_coefficient_with_scattering_by_density_of_states_microvolt_per_K": {"300 K": [-127, -23, null, null], "600 K": [-206, -56, null, null], "900 K": [-243, -90, null, null]}, "seebeck_coefficient_by_axis_microvolt_per_K": {"a": {"300 K": [-180, -60, null, null], "600 K": [-273, -115, null, null], "900 K": [-285, -162, null, null]}, "c": {"300 K": [-182, -59, null, null], "600 K": [-273, -114, null, null], "900 K": [-289, -160, null, null]}}, "conductivity_over_relaxation_time_1e18_per_ohm_m_s": {"300 K": [0.3, 2.4, null, null], "600 K": [0.27, 2.2, null, null], "900 K": [0.29, 2.1, null, null]}, "conductivity_over_relaxation_time_by_axis_1e18_per_ohm_m_s": {"a": {"300 K": [0.3, 2.4, null, null], "600 K": [0.26, 2.2, null, null], "900 K": [0.29, 2.0, null, null]}, "c": {"300 K": [0.31, 2.4, null, null], "600 K": [0.27, 2.3, null, null], "900 K": [0.3, 2.1, null, null]}}, "undoped_seebeck_coefficient_microvolt_per_K": {"600 K": -374, "900 K": -240}, "undoped_seebeck_coefficient_with_scattering_by_density_of_states_microvolt_per_K": {"600 K": -475, "900 K": -307}, "undoped_seebeck_coefficient_by_axis_microvolt_per_K": {"a": {"600 K": -366, "900 K": -234}, "c": {"600 K": -390, "900 K": -252}}, "undoped_conductivity_over_relaxation_time_1e18_per_ohm_m_s": {"600 K": 0.012, "900 K": 0.15}, "undoped_conductivity_over_relaxation_time_by_axis_1e18_per_ohm_m_s": {"a": {"600 K": 0.012, "900 K": 0.15}, "c": {"600 K": 0.012, "900 K": 0.15}}, "undoped_carriers_of_each_sign_per_cm3": {"600 K": 3.9e+16, "900 K": 5.5e+17}, "fermi_level_above_the_conduction_band_bottom_eV": {"300 K": [0.03, 0.17, null, null], "600 K": [-0.02, 0.15, null, null], "900 K": [-0.08, 0.12, null, null]}, "conductivity_mass_in_electron_masses": {"300 K": [0.092, 0.12, null, null], "600 K": [0.11, 0.13, null, null], "900 K": [0.12, 0.14, null, null]}, "seebeck_mass_in_electron_masses": {"300 K": [0.081, 0.095, null, null], "600 K": [0.088, 0.099, null, null], "900 K": [0.097, 0.11, null, null]}, "highest_power_factor_over_relaxation_time_1e10_W_per_m_K2_s": {"300 K": 1.1, "600 K": 3.0, "900 K": 5.6}, "doping_at_that_power_factor_per_cm3": {"300 K": 2e+18, "600 K": 8e+18, "900 K": 9e+19}, "seebeck_coefficient_at_that_power_factor_microvolt_per_K": {"300 K": -134, "600 K": -129, "900 K": -69}, "with_a_coefficient_of_at_least_100_microvolt_per_K": {"highest_power_factor_over_relaxation_time_1e10_W_per_m_K2_s": {"900 K": 5.5}, "doping_at_that_power_factor_per_cm3": {"900 K": 2e+19}, "seebeck_coefficient_at_that_power_factor_microvolt_per_K": {"900 K": -120}}, "gap_of_these_bands_eV": 0.59}, "structure": {"cell": {"a": 5.921, "c": 11.774}, "sites": [["Ag", "2a", 0, 0, 0], ["Cu", "2b", 0, 0, 0.5], ["In", "4d", 0, 0.5, 0.25], ["Se", "8i", 0.2338, 0.2338, 0.3825]], "relaxed_in": "r²SCAN+rVV10", "starting_structure": "a calculated one from the Alexandria database"}, "ground_state": {"method": "r²SCAN+rVV10", "program": "dft", "energy_above_hull_meV_per_atom": 6, "magnetic_order": "none"}, "notes_on_the_results": {"notes": ["The bands are r²SCAN's, corrected by a fit to HSE06's own levels at 62 k-points. Near the edges the fit misses a point that is left out of it by about 28 meV, on average.", "The bands have a gap of 0.59 eV, against next to no gap or overlap in r²SCAN with spin–orbit coupling. HSE06 was made self-consistent on a thin k-mesh, which can widen a narrow gap by about 0.05 eV.", "Within 0.3 eV of their bottom, the conduction bands have minima at Γ (one valley). Near the valence band's top the fit misses one of HSE06's own levels by 40 meV.", "If the real crystal has a gap, even HSE06 may leave it too narrow or closed, since the structure was relaxed without one, which can move the bonds that set it.", "The undoped crystal's own electrons and holes change the coefficient by 10 μV/K or more up to 10¹⁸ per cm³ at 900 K, and the second set's often at heavier doping and lower temperature too. Those values hang on the gap, and on giving electrons and holes the same relaxation time.", "The undoped values hang on the gap, and the coefficient above all on the assumption that electrons and holes have the same relaxation time. At 600 K they hold only for a perfect crystal, since a real one's defects can outnumber so few carriers. At 300 K the gap is too wide for the sums to give them.", "A null Seebeck coefficient at one doping is where the Fermi level would lie over 0.5 eV beyond the gap, which wasn't calculated.", "The highest power factor is sought among the dopings of 10¹⁷ to 10²¹ per cm³ that give the coefficient the carriers' own sign, and leave the Fermi level within 0.5 eV of the gap. At 900 K it is still rising at one of those limits. At 900 K its coefficient is under 100 μV/K in size, so the carriers' own conduction of heat would leave a poor thermoelectric."]}, "run_times": {"this_property": ["r²SCAN single point, 2 runs (8 atoms): 7 s (75 k-points) and 17 s (432 k-points) on 4 vCPUs (AMD EPYC).", "r²SCAN single point with band energies, 2 runs (8 atoms, 245 k-points): 11 s (bands at 3 k-points) and 27 s (bands at 105 k-points) on 4 vCPUs (AMD EPYC).", "r²SCAN single point with band energies (8 atoms, 245 k-points, bands at 301 k-points): 20 s on 16 vCPUs (AMD EPYC).", "r²SCAN+SOC single point with band energies, 6 runs (8 atoms, 245 k-points): from 12 s (bands at 5 k-points) to 43 s (bands at 72 k-points) on 16 vCPUs, summing to 2.4 min.", "Gaussian-process model of a hybrid's correction to the bands, 5 runs: 1 s each on 4 vCPUs (AMD EPYC), summing to 5 s.", "HSE06+SOC single point with band energies, 4 runs (8 atoms, 16 k-points, light settings): from 1.8 min to 2.6 min (both of those: bands at 13 k-points) on 16 vCPUs (AMD EPYC), summing to 8.6 min.", "BoltzTraP2, band interpolation and Boltzmann transport (8 atoms, 8 bands, 139 irreducible k-points): 6 s on 4 vCPUs (AMD EPYC).", "BoltzTraP2, band interpolation and search for valleys (8 atoms, 8 bands, 139 irreducible k-points): 7 s on 4 vCPUs (AMD EPYC).", "Together these used 3.1 vCPU-hours."]}}